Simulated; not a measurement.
{"formula": "Ca6MgZn5", "space_group": "Cmmm", "property": "Bader charges", "method": {"name": "r²SCAN, with Bader's analysis of the density", "program": "our DFT code", "known_error": "In our tests on over 100 crystals, our DFT code's and VASP's mean charges of an element differed by 0.01 e in the median, and by about 0.3 e at most, in perchlorates, where our DFT code's match a calculation with all the electrons."}, "notes": ["Sites are numbered by element in the order of the structure's list, and are given only where an element's atoms differ by 0.05 e or more.", "A Bader charge is not an oxidation state: in a salt it's usually smaller, and in an alloy it also counts how the atoms share the space.", "Our own script averages the atoms' charges, and gives any maximum of the density on a bond between two like atoms of a non-metal or metalloid to those atoms.", "Electrons between the atoms, as in an electride, count as an atom's unless the density has a maximum there."], "values": {"mean_charges_e": {"Ca": 1.27, "Mg": -0.38, "Zn": -1.45}, "charges_of_unlike_sites_e": {"Zn1": -1.47, "Zn2": -1.53, "Zn3": -1.36}, "mean_basin_volumes_Å3": {"Ca": 15.9, "Mg": 29.1, "Zn": 36.1}}, "structure": {"cell": {"a": 5.219, "b": 15.711, "c": 7.443}, "sites": [["Ca", "4k", 0, 0, 0.2649], ["Ca", "8n", 0, 0.3282, 0.2547], ["Mg", "2b", 0.5, 0, 0], ["Zn", "2c", 0.5, 0, 0.5], ["Zn", "4i", 0, 0.1548, 0], ["Zn", "4j", 0, 0.1667, 0.5]], "relaxed_in": "r²SCAN", "starting_structure": "a calculated one from the Alexandria database"}, "ground_state": {"method": "r²SCAN", "program": "our DFT code", "energy_above_hull_meV_per_atom": 33, "magnetic_order": "none"}, "run_times": {"this_property": ["Our DFT code, r²SCAN single point with Bader charges (12 atoms, 320 k-points): 15 s on 16 vCPUs (AMD EPYC)."]}}